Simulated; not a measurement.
{"series": "A free film of polar orthorhombic (Pca2₁) HfO2 with (001) faces, 6 layers of cations thick, at its crystal's own lattice, with n × (H2O taken up) on each face of the cell", "what_changes": "the number n", "about": "These values are gathered from the members' own records, and the series may have further members that aren't given here. A pair of members is compared in the methods that have both. The methods disagree on it if two put it in opposite orders, each by more than any stated margin, and it's otherwise too close to tell if one is within that margin. Signs are counted likewise. A percentage is null where the mean size is within the margin. Agreement between methods doesn't show that they're right.", "quantities": [{"quantity": "the film's energy over the compound's usual crystal, against free H2O at 0 K, in meV per cation", "methods_and_checks": ["Single points, in VASP unless another code is named, on r²SCAN+rVV10 structures that the learned potential PET-MAD searched, at 0 K with static nuclei. One-shot HSE06 is HSE06's energy and levels on r²SCAN+rVV10's orbitals, without self-consistency. r²SCAN+rVV10's adsorption energies of water, with no vibrations, against 10 heats measured on oxides' powders: 39% off on average (our mark is 25%), and 10 are too large in size; the changes between them are 59% off (mark 50%), and 26 of 33 go the right way. This missed our marks. r²SCAN+rVV10's adsorption energies of water and ammonia, with no vibrations, against 6 from thermal desorption off single faces of TiO2 and MgO: 24% off on average (our mark is 25%), and 5 are too large in size; the changes between them are 40% off (mark 50%), and 6 of 6 go the right way. This met our marks. r²SCAN+rVV10's surface energies with water, against 7 measured on powders: 62% off on average (our mark is 25%), and 0 are too large in size; the changes between them are 92% off (mark 50%), and 13 of 17 go the right way. This missed our marks. A search with twice the effort, from another seed, found a lower form, by over 0.02 J/m², in 3 of 34 films with an ending or moved ions that keep their phase. The largest gain was 0.09 J/m², or 8% of their mean surface energy. The records give the forms so found, but a film with no such start may have missed as much."], "members": [{"member": "n = 1", "note": "It has left its phase, as it was cut.", "r²SCAN+rVV10": 232.6, "r²SCAN": 191.7, "PBEsol": 173.4, "LDA": 161.3, "one-shot HSE06": 185.1, "HSE06": 183.6}, {"member": "n = 2", "note": "It has left its phase, as it was cut, and its middle fits the monoclinic (P2₁/c) crystal. The first empty level of the film lies so near the vacuum's that it may be a state of the vacuum.", "r²SCAN+rVV10": 12.9, "r²SCAN": 7.2, "PBEsol": -3.7, "LDA": -116.2, "one-shot HSE06": 33.6, "HSE06": 31.6}, {"member": "n = 3", "note": "It has left its phase, as it was cut, and its middle fits the monoclinic (P2₁/c) crystal. Some of its molecules are on no cation, and its levels depend on how those are turned, so they aren't compared.", "r²SCAN+rVV10": -96.6, "r²SCAN": -85.4, "PBEsol": -105.8, "LDA": -260.8, "one-shot HSE06": -40.8, "HSE06": -43.6}, {"member": "n = 4", "note": "It has left its phase, as it was cut, and its middle fits the monoclinic (P2₁/c) crystal. Some of its molecules are on no cation, and its levels depend on how those are turned, so they aren't compared.", "r²SCAN+rVV10": -243.5, "r²SCAN": -212.0, "PBEsol": -245.1, "LDA": -456.6, "one-shot HSE06": -145.4, "HSE06": -149.7}], "agreement": {"margin": 3.0, "all methods": {"on_each_member's_sign": {"agree": 3, "disagree": 1}, "on_each_pair's_order": {"agree": 6, "disagree": 0}}, "r²SCAN against r²SCAN+rVV10": {"on_each_member's_sign": {"agree": 4, "disagree": 0}, "on_each_pair's_order": {"agree": 6, "disagree": 0}, "mean_difference": -0.975, "mean_absolute_difference_as_percent_of_the_mean_size": 15.2, "mean_absolute_difference_in_changes_between_members_as_percent_of_their_mean_size": 15.2}, "PBEsol against r²SCAN+rVV10": {"on_each_member's_sign": {"agree": 3, "disagree": 1}, "on_each_pair's_order": {"agree": 6, "disagree": 0}, "mean_difference": -21.6, "mean_absolute_difference_as_percent_of_the_mean_size": 14.8, "mean_absolute_difference_in_changes_between_members_as_percent_of_their_mean_size": 11.7}, "LDA against r²SCAN+rVV10": {"on_each_member's_sign": {"agree": 3, "disagree": 1}, "on_each_pair's_order": {"agree": 6, "disagree": 0}, "mean_difference": -144.0, "mean_absolute_difference_as_percent_of_the_mean_size": 98.7, "mean_absolute_difference_in_changes_between_members_as_percent_of_their_mean_size": 29.9}, "one-shot HSE06 against r²SCAN+rVV10": {"on_each_member's_sign": {"agree": 4, "disagree": 0}, "on_each_pair's_order": {"agree": 6, "disagree": 0}, "mean_difference": 31.8, "mean_absolute_difference_as_percent_of_the_mean_size": 37.9, "mean_absolute_difference_in_changes_between_members_as_percent_of_their_mean_size": 30.7}, "HSE06 against r²SCAN+rVV10": {"on_each_member's_sign": {"agree": 4, "disagree": 0}, "on_each_pair's_order": {"agree": 6, "disagree": 0}, "mean_difference": 29.1, "mean_absolute_difference_as_percent_of_the_mean_size": 36.6, "mean_absolute_difference_in_changes_between_members_as_percent_of_their_mean_size": 30.1}}}, {"quantity": "the film's gap, in eV", "methods_and_checks": ["Single points, in VASP unless another code is named, on r²SCAN+rVV10 structures that the learned potential PET-MAD searched, at 0 K with static nuclei. One-shot HSE06 is HSE06's energy and levels on r²SCAN+rVV10's orbitals, without self-consistency. The crystals' ionisation energies in HSE06, one-shot or self-consistent, against 9 from photoemission on oxides and GaN: 7% off on average (our mark is 10%), and 3 are too large in size; the changes between them are 71% off (mark 50%), and 24 of 27 go the right way. This missed our marks. A search with twice the effort, from another seed, found a lower form, by over 0.02 J/m², in 3 of 34 films with an ending or moved ions that keep their phase. The largest gain was 0.09 J/m², or 8% of their mean surface energy. The records give the forms so found, but a film with no such start may have missed as much. With hydrogen on the faces, the levels depend on which of several nearly tied arrangements is lowest. In 33 of our first 94 watered films with several forms, those within 0.1 eV of each other differed by over 0.5 eV in the vacuum's step, and by up to 1.9 eV, or 30% of an ionisation energy. One-shot gaps are wider than self-consistent ones by 10% in TiO2, 32% in CeO2, and within 5% of them in our other compounds that had both."], "members": [{"member": "n = 1", "note": "It has left its phase, as it was cut.", "r²SCAN+rVV10": 4.62, "one-shot HSE06": 5.89, "HSE06": 5.78}, {"member": "n = 2", "note": "It has left its phase, as it was cut, and its middle fits the monoclinic (P2₁/c) crystal. The first empty level of the film lies so near the vacuum's that it may be a state of the vacuum.", "r²SCAN+rVV10": 4.29, "one-shot HSE06": 5.0, "HSE06": 4.93}, {"member": "n = 3", "note": "It has left its phase, as it was cut, and its middle fits the monoclinic (P2₁/c) crystal. Some of its molecules are on no cation, and its levels depend on how those are turned, so they aren't compared."}, {"member": "n = 4", "note": "It has left its phase, as it was cut, and its middle fits the monoclinic (P2₁/c) crystal. Some of its molecules are on no cation, and its levels depend on how those are turned, so they aren't compared."}], "agreement": {"margin": 0.05, "all methods": {"on_each_member's_sign": {"agree": 2, "disagree": 0}, "on_each_pair's_order": {"agree": 1, "disagree": 0}}, "one-shot HSE06 against r²SCAN+rVV10": {"on_each_member's_sign": {"agree": 2, "disagree": 0}, "on_each_pair's_order": {"agree": 1, "disagree": 0}, "mean_difference": 0.99, "mean_absolute_difference_as_percent_of_the_mean_size": 22.2, "mean_absolute_difference_in_changes_between_members_as_percent_of_their_mean_size": 169.7}, "HSE06 against r²SCAN+rVV10": {"on_each_member's_sign": {"agree": 2, "disagree": 0}, "on_each_pair's_order": {"agree": 1, "disagree": 0}, "mean_difference": 0.9, "mean_absolute_difference_as_percent_of_the_mean_size": 20.2, "mean_absolute_difference_in_changes_between_members_as_percent_of_their_mean_size": 157.6}}}, {"quantity": "the vacuum's level beside the polarisation's negative face, over that beside its positive one, in eV", "methods_and_checks": ["Single points, in VASP unless another code is named, on r²SCAN+rVV10 structures that the learned potential PET-MAD searched, at 0 K with static nuclei. One-shot HSE06 is HSE06's energy and levels on r²SCAN+rVV10's orbitals, without self-consistency. It hasn't been checked against measurements. A search with twice the effort, from another seed, found a lower form, by over 0.02 J/m², in 3 of 34 films with an ending or moved ions that keep their phase. The largest gain was 0.09 J/m², or 8% of their mean surface energy. The records give the forms so found, but a film with no such start may have missed as much. With hydrogen on the faces, the levels depend on which of several nearly tied arrangements is lowest. In 33 of our first 94 watered films with several forms, those within 0.1 eV of each other differed by over 0.5 eV in the vacuum's step, and by up to 1.9 eV, or 30% of an ionisation energy."], "members": [{"member": "n = 1", "note": "It has left its phase, as it was cut.", "r²SCAN+rVV10": 0.47, "r²SCAN": 0.47, "PBEsol": 0.45, "LDA": 0.46}, {"member": "n = 2", "note": "It has left its phase, as it was cut, and its middle fits the monoclinic (P2₁/c) crystal. The first empty level of the film lies so near the vacuum's that it may be a state of the vacuum.", "r²SCAN+rVV10": 0.45, "r²SCAN": 0.45, "PBEsol": 0.45, "LDA": 0.45}], "agreement": {"margin": 0.05, "all methods": {"on_each_member's_sign": {"agree": 2, "disagree": 0}, "on_each_pair's_order": {"agree": 0, "disagree": 0, "too_close_to_tell": 1}}, "r²SCAN against r²SCAN+rVV10": {"on_each_member's_sign": {"agree": 2, "disagree": 0}, "on_each_pair's_order": {"agree": 0, "disagree": 0, "too_close_to_tell": 1}, "mean_difference": 0.0, "mean_absolute_difference_as_percent_of_the_mean_size": 0.0, "mean_absolute_difference_in_changes_between_members_as_percent_of_their_mean_size": null}, "PBEsol against r²SCAN+rVV10": {"on_each_member's_sign": {"agree": 2, "disagree": 0}, "on_each_pair's_order": {"agree": 0, "disagree": 0, "too_close_to_tell": 1}, "mean_difference": -0.01, "mean_absolute_difference_as_percent_of_the_mean_size": 2.2, "mean_absolute_difference_in_changes_between_members_as_percent_of_their_mean_size": null}, "LDA against r²SCAN+rVV10": {"on_each_member's_sign": {"agree": 2, "disagree": 0}, "on_each_pair's_order": {"agree": 0, "disagree": 0, "too_close_to_tell": 1}, "mean_difference": -0.005, "mean_absolute_difference_as_percent_of_the_mean_size": 1.1, "mean_absolute_difference_in_changes_between_members_as_percent_of_their_mean_size": null}}}]}